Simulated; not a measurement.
{"formula": "CoPd2Se6", "space_group": "C2/m", "property": "electric field gradients and quadrupole couplings", "method": {"name": "r²SCAN+rVV10", "program": "dft", "known_error": "In our tests on 74 crystals, 83 quadrupole couplings of various elements lay typically 10% from the measured ones, and within 25% four times in five, though small ones can be far off."}, "notes": ["The gradients are for atoms at rest. Vzz is the tensor's principal value of largest size. A coupling is the size of eQVzz/h, for the isotope's tabulated quadrupole moment Q (Stone, IAEA, INDC(NDS)-0833, 2021). A site's number counts its element's sites in the structure's order."], "caution": "Some of these results are doubtful; see the notes after them.", "structure": {"cell": {"a": 10.833, "b": 3.672, "c": 11.093, "beta": 122.09}, "sites": [["Co", "2a", 0, 0, 0], ["Pd", "4i", 0.3341, 0, 0.6715], ["Se", "4i", 0.0971, 0, 0.4358], ["Se", "4i", 0.2277, 0, 0.216], ["Se", "4i", 0.4348, 0, 0.0932]], "relaxed_in": "r²SCAN+rVV10", "starting_structure": "a calculated one from the Alexandria database"}, "values": {"sites": {"Co": {"Vzz_1e21_V_per_m2": 2.38, "asymmetry": 0.78, "Vzz_axis": "at 64° to its shortest bond (to Se)", "isotope": "59Co", "quadrupole_coupling_size_MHz": 24.2, "highest_NQR_line_MHz": 4.84}, "Pd": {"Vzz_1e21_V_per_m2": null}, "Se1": {"Vzz_1e21_V_per_m2": 8.7, "asymmetry": 0.39}, "Se2": {"Vzz_1e21_V_per_m2": -17.2, "asymmetry": 0.68}, "Se3": {"Vzz_1e21_V_per_m2": -9.43, "asymmetry": 0.27}}}, "ground_state": {"method": "r²SCAN+rVV10", "program": "dft", "energy_above_hull_meV_per_atom": 52, "magnetic_order": "none"}, "notes_on_the_results": {"notes": ["In 10²¹ V/m², Vzz comes out as +2.86 (asymmetry 0.01) at Pd. That isn't given as a value, since it's what is left of large parts that cancel, on which our codes have disagreed.", "By Löwdin's projections, Co's d orbitals hold 7.81 electrons, and dxy + dx²−y² − (dxz + dyz)/2 − dz² is 0.00, with z along the axis of Vzz. These counts move charge from anions to cations, so they compare only between sites with like neighbours, and to about 0.03 electron. A positive imbalance makes Vzz more positive, but uneven p orbitals, which aren't counted, often outweigh it.", "At Se1, Se2 and Se3, a coarser mesh of k-points may change the gradient by up to a quarter, or by 0.04 × 10²¹ V/m² where it is small."]}, "run_times": {"this_property": ["r²SCAN+rVV10 single point with electric field gradients, 2 runs (9 atoms): 27 s (1,080 k-points) and 43 s (2,688 k-points) on 16 vCPUs (AMD EPYC).", "r²SCAN+rVV10 single point (9 atoms, 540 k-points): 22 s on 16 vCPUs (AMD EPYC).", "Together these used 25 vCPU-minutes."]}}